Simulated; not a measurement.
{"formula": "Mg4Se3S", "space_group": "Pm-3m", "property": "band gap", "method": {"name": "HSE06, without phonons or spin–orbit coupling, but for the values that name the coupling", "program": "dft", "known_error": "In our tests on 150 semiconductors to which it gave 1 to 4 eV, HSE06 missed the measured gap by 0.3 eV on average, and was up to about 1 eV too narrow in ionic ones."}, "notes": ["The change that spin–orbit coupling makes to the gap is from HSE06 made self-consistent with it.", "In our tests on 16 gaps under 4 eV, HSE06 with the coupling was 0.2 eV narrower than measured on average, and it can be 1 eV narrower in an ionic crystal."], "caution": "The crystal's structure or ground state is in some doubt; see the notes after the results.", "values": {"band_gap_eV": 2.8, "gap_type": "direct", "valence_top_at": "Γ", "conduction_bottom_at": "Γ", "least_direct_gap_eV": 2.8, "band_gap_with_spin_orbit_eV": 2.68, "least_direct_gap_with_spin_orbit_eV": 2.68}, "structure": {"cell": {"a": 5.41}, "sites": [["Mg", "1a", 0, 0, 0], ["Mg", "3c", 0, 0.5, 0.5], ["Se", "3d", 0.5, 0, 0], ["S", "1b", 0.5, 0.5, 0.5]], "relaxed_in": "r²SCAN", "starting_structure": "a calculated one from the Alexandria database"}, "ground_state": {"method": "r²SCAN", "program": "dft", "energy_above_hull_meV_per_atom": 24, "band_gap_eV": 2.6, "magnetic_order": "none"}, "notes_on_the_results": {"notes": ["The remaining notes are on the crystal's structure and ground state.", "Another structure of this formula, one from Alexandria in space group Pmn2_1, lies 16 meV per atom below the crystal."]}, "run_times": {"this_property": ["HSE06 single point (8 atoms, 54 k-points): 7 s on 16 vCPUs (AMD EPYC).", "r²SCAN+SOC single point with band energies (8 atoms, 54 k-points, with a search for the band edges over many further k-points): 4 s on 16 vCPUs (AMD EPYC).", "HSE06+SOC single point (8 atoms, 54 k-points): 41 s on 16 vCPUs (AMD EPYC).", "Together these used 14 vCPU-minutes."]}}